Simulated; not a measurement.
{"formula": "Ti4CSb2", "space_group": "Pbam", "property": "optical response and colour of a metal", "method": {"name": "r²SCAN", "program": "dft", "known_error": "In our tests on 21 metals, its reflectance near 633 nm missed the measured one by 4 percentage points in the median, but by 19 to 28 in copper, TiN and AuAl₂, and in an earlier test by 38 in VN."}, "notes": ["The spectrum is that of independent particles, without local fields or spin–orbit coupling. The free electrons' damping isn't calculated, but taken as 0.1 eV. The transitions between bands are smeared by 0.1 eV, and their lifetimes, which would smooth peaks and dips, are left out.", "A reflectance is a flat surface's at normal incidence, and the colour is that of its mirror reflection in daylight. They and ε are means over polarisations. The film is free-standing and has that mean ε, and the sunlight is AM1.5G. The sphere is far smaller than the wavelength, and a value for a range is a mean over photon energy.", "The lowest plasmon is taken as the first energy at which ε₁ rises through zero with an ε₂ under 2, or under 5 if that zero is sharp. The strongest peak of energy loss can lie far higher. Over 8 eV ε₁ often grazes zero, so the plasmon can be many eV wide, and another zero could have counted. Its energy hasn't been tested against measurement."], "structure": {"cell": {"a": 7.03, "b": 10.153, "c": 3.375}, "sites": [["Ti", "4g", 0.1273, 0.1822, 0], ["Ti", "4h", 0.1739, 0.9348, 0.5], ["C", "2a", 0, 0, 0], ["Sb", "4h", 0.0646, 0.6519, 0.5]], "relaxed_in": "r²SCAN", "starting_structure": "a calculated one from the Alexandria database"}, "values": {"unscreened_plasma_energy_of_free_electrons_eV": 2.81, "least_unscreened_plasma_energy_over_polarisations_eV": 2.14, "polarisation_of_plasmon_and_onset": "along c", "lowest_plasmon_eV": 17.93, "interband_onset_eV": null, "reflectance_percent": {"450 nm": 41, "550 nm": 47, "633 nm": 48, "650 nm": 48}, "permittivity_at_633_nm": {"ε1": 3.5, "ε2": 17}, "interband_ε2": {"0.5 eV": 39, "0.75 eV": 30, "1 eV": 29, "1.25 eV": 26, "1.5 eV": 22, "2 eV": 17, "3 eV": 13, "5 eV": 12}, "colour_CIELAB": {"L*": 74, "a*": -1, "b*": 5, "C*": 5}, "sunlight_absorbed_by_an_opaque_piece_percent": 49, "daylight_through_a_10_nm_film_percent": 28, "width_of_hyperbolic_range_eV": 0.0, "absorption_of_a_small_sphere_in_water_um2_per_um3": {"400 to 700 nm": 15, "700 to 1350 nm": 5.7}, "mean_interband_ε2_from_800_to_2500_nm": 28}, "ground_state": {"method": "r²SCAN", "program": "dft", "energy_above_hull_meV_per_atom": 53, "magnetic_order": "none"}, "notes_on_the_results": {"notes": ["The free electrons' plasma energy is 2.81 eV (2.5 along a, 2.1 along b and 3.6 along c). The plasmon is given for light polarised along c, where the crystal conducts best. That polarisation's ε₁ first rises through zero at 0.71 eV, but with an ε₂ of 26 that is too damped to count as a plasmon. The lowest zero that is sharp, or has little loss, is the plasmon at 17.93 eV.", "Up to 8 eV, the mean ε₂ of the transitions between bands has a local peak of 13 at 5.6 eV. For light polarised along c, the ε₂ of the transitions between bands is already over 1 at 0.3 eV, the lowest energy that is looked at, so no onset is given. A clear window, in which it stays under 1 just above the plasmon, is looked for only where the plasmon lies under 5 eV.", "At 633 nm, depending on the polarisation, it reflects 44% along a, 49% along b and 51% along c, a contrast of 7 points.", "The absorption of a small sphere of it in water has no strong, clear peak between 0.5 and 5 eV, but rises to 40 μm² per μm³ by 5 eV. The sphere's plasmon needs ε₁ near −3.5 and a small ε₂.", "From 5.44 eV to 5.72 eV, ε₁ is negative for one polarisation and positive for another, and that is the widest of several such stretches. But to count as hyperbolic it has to be larger in size than ε₂ in both, and no such range is 0.05 eV wide. Within that stretch it comes nearest at 5.54 eV, where ε is −1.9 + 13i along a, 1.7 + 12i along b and −0.37 + 13i along c."]}, "run_times": {"this_property": ["r²SCAN single point with independent-particle optics (14 atoms, 264 k-points, 132-point k-mesh for the optics, 196 bands, k·p interpolation between the k-points): 3.7 min on 4 vCPUs (Intel Xeon)."]}}